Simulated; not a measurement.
{"formula": "CaNi2Rh3", "space_group": "P6/mmm", "property": "plasma frequency and Fermi velocity", "method": {"name": "r²SCAN", "program": "The DFT code and BoltzTraP2 26.3.1", "known_error": "In our tests on 28 metals, its plasma frequencies missed the measured ones by 13% in the median and were mostly too high, most of all in the magnets Fe and FeSn, at 1.7 and 2.6 times the measured."}, "notes": ["BoltzTraP2 interpolated the bands from 1105 irreducible k-points. The sums over the Fermi surface are at 300 K, without spin–orbit coupling. The plasma frequency is Drude's, unscreened. All electrons are taken to have one mean free path λ, which isn't calculated. Correlations that make electrons heavier are left out."], "structure": {"cell": {"a": 5.192, "c": 3.974}, "sites": [["Ca", "1a", 0, 0, 0], ["Ni", "2c", "1/3", "2/3", 0], ["Rh", "3g", 0.5, 0, 0.5]], "relaxed_in": "r²SCAN", "starting_structure": "a calculated one from the Alexandria database"}, "values": {"plasma_frequency_eV": 4.97, "rms_fermi_velocity_1e5_m_per_s": 3.82, "resistivity_times_mean_free_path_1e-16_ohm_m2": 8.38, "lowest_plasma_frequency_eV": 4.27, "highest_plasma_frequency_eV": 5.29, "resistivity_times_mean_free_path_along_best_axis_1e-16_ohm_m2": 8.01, "resistivity_times_mean_free_path_along_worst_axis_1e-16_ohm_m2": 9.23}, "ground_state": {"method": "r²SCAN", "program": "dft", "energy_above_hull_meV_per_atom": 96, "magnetic_order": "none"}, "notes_on_the_results": {"notes": ["The plasma frequency is 5.29 eV in the ab plane and 4.27 along c, with a root mean square of 4.97. On their own k-mesh, these sums have 1.00 states per eV and atom at the Fermi level.", "The resistivity times λ is 8.01 × 10⁻¹⁶ Ω m² in the ab plane and 9.23 along c, with a harmonic mean of 8.38."]}, "run_times": {"this_property": ["r²SCAN single point with band energies, 5 runs (6 atoms, 640 k-points): from 11 s (bands at 84 k-points) to 22 s (bands at 320 k-points) on 4 vCPUs, summing to 81 s.", "r²SCAN single point with band energies, 2 runs (6 atoms, 640 k-points): 8 s (bands at 444 k-points) and 11 s (bands at 1,105 k-points) on 16 vCPUs (AMD EPYC).", "BoltzTraP2, band interpolation and Boltzmann transport, 4 runs (6 atoms, 8 bands): from 7 s (84 irreducible k-points) to 17 s (1,105 irreducible k-points) on 4 vCPUs (AMD EPYC), summing to 40 s.", "Together these used 13 vCPU-minutes."]}}